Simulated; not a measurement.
{"formula": "Sb2Se3", "space_group": "C2/m", "property": "band gap under pressure", "method": {"name": "r²SCAN+rVV10, from cells of slightly less and more volume with the shape and atoms relaxed, at 0 K", "program": "dft", "known_error": "In our tests of r²SCAN on nine mostly stiff crystals without moments, the gap's dE/d ln V was on average 1.0 eV from the measured one and its dE/dP 7 meV per GPa, though a soft crystal's error per GPa can be many times that."}, "notes": ["Its molecules, chains or layers are only weakly bound to one another, so the modulus, and any slope per GPa, is rough.", "The slopes leave out spin–orbit coupling, which can change them.", "The remaining notes are on the crystal's structure and ground state.", "Without spin–orbit coupling, a narrow gap in r²SCAN+rVV10 of a compound of Sb, Te, Hg or Tl can be too wide as well as too narrow."], "caution": "The crystal's structure or ground state is in some doubt; see the notes after the results.", "structure": {"cell": {"a": 14.096, "b": 4, "c": 9.913, "beta": 96.68}, "sites": [["Sb", "4i", 0.1142, 0, 0.4524], ["Sb", "4i", 0.3044, 0, 0.8632], ["Se", "4i", 0.1245, 0, 0.9616], ["Se", "4i", 0.2761, 0, 0.3452], ["Se", "4i", 0.4689, 0, 0.7088]], "relaxed_in": "r²SCAN+rVV10", "starting_structure": "a guess, made by putting other elements into another crystal's structure, and relaxing or resizing it with learned potentials"}, "values": {"gap_slope_with_pressure_meV_per_GPa": -82.6, "gap_slope_with_log_volume_eV": 2.16, "least_direct_gap_slope_with_log_volume_eV": 1.66, "hydrostatic_bulk_modulus_GPa": 26.1}, "measured": ["Measured on Sb2Se3 (Pnma): bulk modulus 32.7 GPa (powder, pressure-volume equation of state).", "Measured on Sb2Se3 (Pnma): bulk modulus 30 GPa (powder, pressure-volume equation of state).", "Measured on Sb2Se3 (Pnma): pressure slope of the gap -140 meV/GPa."], "ground_state": {"method": "r²SCAN+rVV10", "program": "dft", "energy_above_hull_meV_per_atom": 16, "band_gap_eV": 0.6, "band_gap_with_spin_orbit_eV": 0.53, "magnetic_order": "none"}, "notes_on_the_results": {"notes": ["With 2% less and more volume (steps of 0.02 in ln V), and the shape and atoms relaxed, the pressure changes by +0.57 and −0.47 GPa, which is a bulk modulus of 26.1 GPa. Each 1% of volume changes a by 0.48%, b by 0.12% and c by 0.37%, and the angles too.", "The r²SCAN+rVV10 gap changes by −45 meV when squeezed and by +41 meV when stretched, so dE/d ln V is 2.16 eV and dE/dP is −82.6 meV per GPa.", "The least direct gap changes by −35 meV when squeezed and by +32 meV when stretched, so its dE/d ln V is 1.66 eV and its dE/dP is −63.5 meV per GPa.", "The remaining notes are on the crystal's structure and ground state.", "The crystal lies 16 meV per atom above another structure of this formula, a measured one (COD 1537807) in space group Pnma, whose strongest bonds, judged by their lengths, form chains."]}, "run_times": {"this_property": ["r²SCAN+rVV10 relaxation in a fixed cell, 9 runs (10 atoms, 144 k-points): from 11 s (3 steps) to 38 s (7 steps) on 16 vCPUs, summing to 3.0 min.", "r²SCAN+rVV10 single point with band energies, 3 runs (10 atoms, 96 k-points, bands at 43 k-points): 7 to 10 s each on 16 vCPUs (AMD EPYC), summing to 26 s.", "Together these used 54 vCPU-minutes."]}}